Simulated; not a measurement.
{"formula": "C6H6BClO2", "space_group": "P2_1/c", "property": "Bader charges", "method": {"name": "r²SCAN+rVV10, with Bader's analysis of the density", "program": "our DFT code", "known_error": "In our tests on over 100 crystals, our DFT code's and VASP's mean charges of an element differed by 0.01 e in the median, and by about 0.3 e at most, in perchlorates, where our DFT code's match a calculation with all the electrons."}, "notes": ["Sites are numbered by element in the order of the structure's list, and are given only where an element's atoms differ by 0.05 e or more.", "A Bader charge is not an oxidation state: in a salt it's usually smaller, and in an alloy it also counts how the atoms share the space.", "Our own script averages the atoms' charges, and gives any maximum of the density on a bond between two like atoms of a non-metal or metalloid to those atoms.", "The remaining notes are on the crystal's structure and ground state.", "In a crystal of molecules, the gap in r²SCAN+rVV10 was typically 35 to 45% narrower than by G₀W₀ in our tests."], "caution": "The crystal's structure or ground state is in some doubt; see the notes after the results.", "structure": {"cell": {"a": 13.762, "b": 5.995, "c": 8.552, "beta": 99.07}, "sites": [["C", "4e", 0.1491, 0.1569, 0.2277], ["C", "4e", 0.1544, 0.5531, 0.6606], ["C", "4e", 0.2195, 0.2296, 0.3517], ["C", "4e", 0.2334, 0.6895, 0.7179], ["C", "4e", 0.2969, 0.0887, 0.4091], ["C", "4e", 0.3061, 0.6225, 0.8429], ["H", "4e", 0.0978, 0.6078, 0.5656], ["H", "4e", 0.2134, 0.1063, 0.9019], ["H", "4e", 0.238, 0.6472, 0.1649], ["H", "4e", 0.3514, 0.1469, 0.5063], ["H", "4e", 0.4306, 0.6597, 0.1257], ["H", "4e", 0.4653, 0.0539, 0.8575], ["B", "4e", 0.3932, 0.7182, 0.4033], ["O", "4e", 0.415, 0.5505, 0.3054], ["O", "4e", 0.4511, 0.7364, 0.5482], ["Cl", "4e", 0.0528, 0.1662, 0.6547]], "relaxed_in": "r²SCAN+rVV10", "starting_structure": "a measured one from the Crystallography Open Database"}, "values": {"mean_charges_e": {"C": -0.12, "H": 0.26, "B": 2.3, "O": -1.46, "Cl": -0.25}, "charges_of_unlike_sites_e": {"C1": 0.03, "C2": 0.0, "C3": 0.01, "C4": -0.05, "C5": -0.04, "C6": -0.68, "H1": 0.09, "H2": 0.08, "H3": 0.07, "H4": 0.05, "H5": 0.65, "H6": 0.65}, "mean_basin_volumes_Å3": {"C": 11.6, "H": 5.0, "B": 2.2, "O": 18.3, "Cl": 31.5}}, "ground_state": {"method": "r²SCAN+rVV10", "program": "our DFT code", "energy_above_hull_meV_per_atom": 185, "magnetic_order": "none"}, "notes_on_the_results": {"notes": ["The basins leave out 2% of the cell, where the density is under 0.001 electrons per bohr³.", "The remaining notes are on the crystal's structure and ground state.", "Its volume ends 8% smaller and its cell's a ends 6% shorter than in the measured structure from which it began. The calculation leaves out thermal and zero-point expansion."]}, "run_times": {"this_property": ["Our DFT code, r²SCAN+rVV10 single point with Bader charges (64 atoms, 60 k-points): 31 s on 16 vCPUs (AMD EPYC)."]}}